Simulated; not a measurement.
{"formula": "Ba6IrPt2", "space_group": "R-3", "property": "plasma frequency and Fermi velocity", "method": {"name": "r²SCAN", "program": "The DFT code and BoltzTraP2 26.3.1", "known_error": "In our tests on 28 metals, its plasma frequencies missed the measured ones by 13% in the median and were mostly too high, most of all in the magnets Fe and FeSn, at 1.7 and 2.6 times the measured."}, "notes": ["BoltzTraP2 interpolated the bands from 825 irreducible k-points. The sums over the Fermi surface are at 300 K, without spin–orbit coupling. The plasma frequency is Drude's, unscreened. All electrons are taken to have one mean free path λ, which isn't calculated. Correlations that make electrons heavier are left out."], "structure": {"cell": {"a": 7.862, "c": 22.433}, "sites": [["Ba", "18f", 0.0107, 0.3123, 0.9152], ["Ir", "3a", 0, 0, 0], ["Pt", "6c", 0, 0, 0.1753]], "relaxed_in": "r²SCAN", "starting_structure": "a calculated one from the Alexandria database"}, "values": {"plasma_frequency_eV": 1.93, "rms_fermi_velocity_1e5_m_per_s": 3.06, "resistivity_times_mean_free_path_1e-16_ohm_m2": 42.5, "lowest_plasma_frequency_eV": 1.8, "highest_plasma_frequency_eV": 2.18, "resistivity_times_mean_free_path_along_best_axis_1e-16_ohm_m2": 32.5, "resistivity_times_mean_free_path_along_worst_axis_1e-16_ohm_m2": 50.3}, "ground_state": {"method": "r²SCAN", "program": "dft", "energy_above_hull_meV_per_atom": 60, "magnetic_order": "none"}, "notes_on_the_results": {"notes": ["The plasma frequency is 1.80 eV in the ab plane and 2.18 along c, with a root mean square of 1.93. On their own k-mesh, these sums have 0.68 states per eV and atom at the Fermi level.", "The resistivity times λ is 50.3 × 10⁻¹⁶ Ω m² in the ab plane and 32.5 along c, with a harmonic mean of 42.5."]}, "run_times": {"this_property": ["r²SCAN single point with band energies, 7 runs (9 atoms, 5×5×5 k-mesh): from 6 s (bands at 40 k-points) to 36 s (bands at 825 k-points) on 16 vCPUs, summing to 2.5 min.", "BoltzTraP2, band interpolation and Boltzmann transport, 4 runs (9 atoms, 4 bands): from 2 s (40 irreducible k-points) to 4 s (825 irreducible k-points) on 4 vCPUs (AMD EPYC), summing to 10 s.", "Together these used 40 vCPU-minutes."]}}